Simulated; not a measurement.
{"material": "amorphous SiO₂ on SiGe", "family": "amorphous insulators on silicon, germanium and other cubic channels", "design": {"channel": "SiGe", "host": "Si", "guest": null, "share": 0.4, "nitrogen": 0}, "what": "one periodic stack of amorphous SiO₂ and SiGe(001), with two interfaces", "formula": "Ge44O106Si89", "method": "A stack is periodic, with two abrupt interfaces on SiGe(001), and has no native oxide, interlayer, hydrogen or fixed charge. The insulator has just enough extra anions to take the electrons of the faces' cut bonds. The channel is an unstrained, ordered cell of eight atoms, and not a random alloy. The insulator was melted and quenched between the faces by the learned potential PET-MAD, with every mass set to 25 u, under restraints that keep the channel whole, its back bonds free of anions, the anions apart and the film unpolarised. Then r²SCAN relaxed it for up to about eight steps at one k-point, with the channel's inner planes held, and lined up the two sides by the potentials at their atoms. The insulator's edges are medians over 6 cells of the glass alone, which PET-MAD quenched and r²SCAN relaxed. They are from PBE0 with 1/ε∞ of exact exchange, in one snapshot of PET-MAD's zero-point and 300 K vibrations. The channel's edges are HSE06's at r²SCAN's lattice, with the valence edge raised as spin–orbit coupling raises r²SCAN's. The code is our DFT code, but for the channel's lattice and spin–orbit shift and the glass's ε∞, which are VASP's.", "check_against_measurements": {"summary": "This method failed its check, against internal photoemission from one group on 12 channels and photoemission from seven groups on silicon. Between channels, a change in the insulator's conduction edge over the channel's valence edge was 0.68 eV off (root mean square), where 0.5 was allowed and predicting no change gives 0.70. A change of insulator was 0.69 eV off for electrons, against 0.64, and 0.87 for holes, against 0.92. Without silica, both were about twice as far off as predicting no change. Against internal photoemission, the conduction edges of insulators other than silica lay 0.5 eV too low on silicon, on average, and 0.5 eV too high on germanium. Barriers for holes were 0.7 eV too high on average, and Al₂O₃'s and HfO₂'s on silicon 0.9 to 2.3 eV too high. Nine of the alloy channels weren't compared, SiGe among them. The channel's gap, which the barrier for electrons subtracts, is unchecked, as are the density, the permittivity and the bonds.", "properties": {}}, "caveats": ["The potential feels no long-range field, and it sets where the ions near the interface end up, and so the interface's dipole. Melting eight pairs again in r²SCAN moved their mean barriers by up to 0.7 eV, and the standard errors leave that out.", "A stack has a gap if r²SCAN gives it over 0.3 eV at its one k-point. The others are averaged in, and the mean is unsound if they are the majority.", "By our own rule, a cell is partly crystallised if its cations' strongest Bragg peak is over half a perfect crystal's. Glassy ones have 0.15 to 0.4 of it, and some lie between.", "The hybrid's gaps of these glasses can miss those of real films by about 2 eV either way. Silica's is 9.9 eV against a measured 8.9 (Afanas'ev and Stesmans, 2000)."], "this_stack": {"electron_barrier_ev": 4.505, "hole_barrier_ev": 4.444, "r2scan_gap_at_one_k_point_ev": 0.094}, "mean_of_all_stacks": {"electron_barrier_ev": 3.876, "hole_barrier_ev": 5.073, "percent_with_a_gap": 80.0}, "partly_crystallised": false, "strongest_bragg_peak_of_the_cations": 0.189, "mean_atom_of_the_channel_faces": {"bonds_to_insulator_anions": 1.938, "bonds_to_insulator_cations": 0.0, "bonds_along_the_face": 0.125, "share_with_under_four_bonds": 0.0}, "largest_force_left_ev_angstrom": 0.042, "quench_ps": 13.8, "structure_from_learned_potential": {"lattice_angstrom": [[11.106, 0.0, 0.0], [0.0, 11.106, 0.0], [0.0, 0.0, 33.792]], "sites_fractional": [["Si", 0.9836, 0.9265, 0.4119], ["Ge", 0.2728, 0.2692, 0.4152], ["Si", 0.9907, 0.4968, 0.4138], ["Ge", 0.2904, 0.7624, 0.4095], ["Si", 0.4873, 0.9721, 0.4022], ["Ge", 0.8059, 0.2687, 0.4233], ["Si", 0.4919, 0.4688, 0.426], ["Ge", 0.7553, 0.7585, 0.3992], ["Si", 0.1255, 0.3795, 0.3743], ["Ge", 0.3848, 0.1337, 0.3708], ["Si", 0.129, 0.8583, 0.3674], ["Ge", 0.4026, 0.6068, 0.3748], ["Si", 0.6337, 0.3695, 0.3809], ["Ge", 0.9077, 0.1191, 0.3785], ["Si", 0.6256, 0.8782, 0.3615], ["Ge", 0.8827, 0.6145, 0.3667], ["Si", 0.0102, 0.2508, 0.3316], ["Ge", 0.2475, 0.005, 0.33], ["Si", 0.0027, 0.7439, 0.3269], ["Ge", 0.2523, 0.5022, 0.332], ["Si", 0.5121, 0.2567, 0.3316], ["Ge", 0.7603, 0.0137, 0.3303], ["Si", 0.5016, 0.7443, 0.3277], ["Ge", 0.7409, 0.4937, 0.331], ["Si", 0.1223, 0.125, 0.2876], ["Ge", 0.3778, 0.375, 0.2876], ["Si", 0.1223, 0.625, 0.2876], ["Ge", 0.3778, 0.875, 0.2876], ["Si", 0.6223, 0.125, 0.2876], ["Ge", 0.8778, 0.375, 0.2876], ["Si", 0.6223, 0.625, 0.2876], ["Ge", 0.8778, 0.875, 0.2876], ["Si", 0.0027, 0.0, 0.2465], ["Ge", 0.2472, 0.25, 0.2465], ["Si", 0.0027, 0.5, 0.2465], ["Ge", 0.2472, 0.75, 0.2465], ["Si", 0.5027, 0.0, 0.2465], ["Ge", 0.7472, 0.25, 0.2465], ["Si", 0.5027, 0.5, 0.2465], ["Ge", 0.7472, 0.75, 0.2465], ["Si", 0.1223, 0.375, 0.2054], ["Ge", 0.3778, 0.125, 0.2054], ["Si", 0.1223, 0.875, 0.2054], ["Ge", 0.3778, 0.625, 0.2054], ["Si", 0.6223, 0.375, 0.2054], ["Ge", 0.8778, 0.125, 0.2054], ["Si", 0.6223, 0.875, 0.2054], ["Ge", 0.8778, 0.625, 0.2054], ["Si", 0.0027, 0.25, 0.1643], ["Ge", 0.2472, 0.0, 0.1643], ["Si", 0.0027, 0.75, 0.1643], ["Ge", 0.2472, 0.5, 0.1643], ["Si", 0.5027, 0.25, 0.1643], ["Ge", 0.7472, 0.0, 0.1643], ["Si", 0.5027, 0.75, 0.1643], ["Ge", 0.7472, 0.5, 0.1643], ["Si", 0.1223, 0.125, 0.1232], ["Ge", 0.3778, 0.375, 0.1232], ["Si", 0.1223, 0.625, 0.1232], ["Ge", 0.3778, 0.875, 0.1232], ["Si", 0.6223, 0.125, 0.1232], ["Ge", 0.8778, 0.375, 0.1232], ["Si", 0.6223, 0.625, 0.1232], ["Ge", 0.8778, 0.875, 0.1232], ["Si", 0.9978, 0.0074, 0.0788], ["Ge", 0.2484, 0.2413, 0.0822], ["Si", 0.002, 0.5038, 0.0834], ["Ge", 0.2401, 0.7565, 0.0816], ["Si", 0.5012, 0.0007, 0.0868], ["Ge", 0.7434, 0.2476, 0.0817], ["Si", 0.4993, 0.5061, 0.0826], ["Ge", 0.7497, 0.7495, 0.081], ["Si", 0.1065, 0.3623, 0.0456], ["Ge", 0.4007, 0.1311, 0.0438], ["Si", 0.1373, 0.8983, 0.0377], ["Ge", 0.3649, 0.6238, 0.0419], ["Si", 0.6194, 0.3795, 0.0428], ["Ge", 0.8549, 0.122, 0.0357], ["Si", 0.601, 0.868, 0.0465], ["Ge", 0.8997, 0.6423, 0.0408], ["Si", 0.9656, 0.2757, 0.001], ["Ge", 0.3327, 0.9637, 0.0012], ["Si", 0.0357, 0.7616, 0.9975], ["Ge", 0.2496, 0.4665, 0.0073], ["Si", 0.4881, 0.3487, 0.9892], ["Ge", 0.689, 0.996, 0.9983], ["Si", 0.4628, 0.7739, 0.0038], ["Ge", 0.7736, 0.4955, 0.0092], ["O", 0.6261, 0.4768, 0.6234], ["O", 0.507, 0.2375, 0.9604], ["O", 0.5247, 0.7139, 0.9645], ["O", 0.3088, 0.814, 0.8535], ["O", 0.7221, 0.8341, 0.6504], ["Si", 0.1765, 0.6117, 0.9395], ["Si", 0.4952, 0.2425, 0.8607], ["O", 0.4396, 0.2463, 0.7352], ["O", 0.1002, 0.789, 0.7022], ["Si", 0.6497, 0.7074, 0.766], ["O", 0.9038, 0.3986, 0.4365], ["O", 0.0106, 0.4474, 0.8667], ["O", 0.6226, 0.8452, 0.58], ["Si", 0.8591, 0.8896, 0.9443], ["O", 0.0243, 0.2178, 0.9613], ["O", 0.4996, 0.1513, 0.5834], ["Si", 0.0462, 0.5871, 0.8663], ["O", 0.0617, 0.3676, 0.6453], ["Si", 0.0989, 0.3104, 0.7578], ["O", 0.6472, 0.1635, 0.7168], ["O", 0.0026, 0.6789, 0.5565], ["O", 0.5867, 0.5715, 0.9026], ["O", 0.6589, 0.3127, 0.7769], ["O", 0.7044, 0.8075, 0.5096], ["O", 0.1493, 0.6813, 0.9819], ["O", 0.7166, 0.5713, 0.9672], ["O", 0.4136, 0.5983, 0.8528], ["Si", 0.7439, 0.7462, 0.688], ["Si", 0.1588, 0.1786, 0.5794], ["Si", 0.5918, 0.4447, 0.7854], ["Si", 0.9891, 0.8223, 0.7315], ["O", 0.3784, 0.3804, 0.4308], ["Si", 0.0734, 0.4232, 0.6014], ["O", 0.6182, 0.4842, 0.8314], ["O", 0.039, 0.3634, 0.7186], ["Si", 0.0014, 0.3394, 0.8356], ["Si", 0.095, 0.0964, 0.8498], ["O", 0.7638, 0.865, 0.9795], ["O", 0.1402, 0.7267, 0.5017], ["O", 0.236, 0.2183, 0.4636], ["O", 0.0393, 0.0829, 0.8948], ["O", 0.8052, 0.0669, 0.8635], ["O", 0.6268, 0.0581, 0.7871], ["O", 0.8747, 0.771, 0.7065], ["O", 0.3442, 0.7807, 0.4598], ["Si", 0.6914, 0.1694, 0.7628], ["O", 0.286, 0.6697, 0.9146], ["O", 0.6407, 0.0498, 0.5213], ["O", 0.055, 0.6166, 0.9137], ["O", 0.902, 0.7042, 0.4846], ["O", 0.0479, 0.8586, 0.4499], ["O", 0.7979, 0.6938, 0.5944], ["O", 0.6739, 0.2501, 0.5363], ["O", 0.3736, 0.8873, 0.3905], ["O", 0.6519, 0.775, 0.7236], ["O", 0.0692, 0.1693, 0.7568], ["O", 0.9471, 0.5002, 0.5984], ["O", 0.4724, 0.1963, 0.66], ["O", 0.105, 0.2422, 0.8462], ["Si", 0.5804, 0.8084, 0.5355], ["O", 0.3534, 0.3422, 0.0072], ["O", 0.2417, 0.3185, 0.7684], ["O", 0.598, 0.0298, 0.9552], ["Si", 0.9344, 0.6457, 0.5961], ["Si", 0.698, 0.4667, 0.6662], ["O", 0.0964, 0.3097, 0.5733], ["O", 0.5237, 0.674, 0.5304], ["Si", 0.7714, 0.9275, 0.86], ["O", 0.8658, 0.2857, 0.8379], ["Si", 0.2873, 0.9252, 0.8213], ["Si", 0.5396, 0.2489, 0.6995], ["O", 0.4661, 0.8875, 0.5212], ["O", 0.4983, 0.4794, 0.968], ["Si", 0.1114, 0.7686, 0.5466], ["Si", 0.0366, 0.7224, 0.4684], ["Si", 0.5618, 0.941, 0.8088], ["O", 0.8371, 0.4134, 0.6729], ["O", 0.9759, 0.8122, 0.9574], ["O", 0.222, 0.0306, 0.8491], ["O", 0.2273, 0.6684, 0.6501], ["O", 0.7866, 0.1895, 0.4695], ["Si", 0.5826, 0.5857, 0.9494], ["Si", 0.9557, 0.0009, 0.5655], ["Si", 0.2672, 0.63, 0.6053], ["Si", 0.2987, 0.1401, 0.4984], ["O", 0.5245, 0.5051, 0.4715], ["O", 0.1782, 0.612, 0.8481], ["Si", 0.8949, 0.7412, 0.8075], ["O", 0.6292, 0.9226, 0.8518], ["O", 0.8343, 0.1436, 0.7675], ["Si", 0.7589, 0.6923, 0.4861], ["Si", 0.2982, 0.6771, 0.8655], ["O", 0.0024, 0.72, 0.6313], ["Si", 0.9839, 0.4291, 0.6806], ["O", 0.9956, 0.7528, 0.7738], ["O", 0.8493, 0.8684, 0.8253], ["O", 0.9667, 0.9625, 0.7414], ["O", 0.5061, 0.962, 0.4497], ["O", 0.6105, 0.5668, 0.7596], ["Si", 0.4022, 0.9025, 0.4785], ["O", 0.5378, 0.4584, 0.551], ["Si", 0.5755, 0.5463, 0.5149], ["O", 0.8908, 0.0311, 0.9502], ["Si", 0.4802, 0.1067, 0.9396], ["O", 0.8751, 0.3845, 0.9899], ["Si", 0.5187, 0.507, 0.8655], ["O", 0.2969, 0.0007, 0.4843], ["O", 0.4642, 0.3761, 0.8786], ["O", 0.8787, 0.086, 0.5343], ["O", 0.2142, 0.48, 0.9564], ["Si", 0.9515, 0.1434, 0.9266], ["O", 0.7181, 0.6058, 0.6784], ["O", 0.643, 0.2377, 0.8606], ["O", 0.4368, 0.1823, 0.5097], ["O", 0.6975, 0.6884, 0.4425], ["O", 0.6042, 0.381, 0.6917], ["O", 0.8454, 0.8819, 0.4172], ["O", 0.4468, 0.4288, 0.7823], ["O", 0.5708, 0.8045, 0.7907], ["O", 0.4247, 0.9763, 0.8153], ["Si", 0.5529, 0.1601, 0.5386], ["Si", 0.7829, 0.2088, 0.8675], ["Si", 0.7499, 0.8306, 0.6034], ["O", 0.8088, 0.8597, 0.9012], ["O", 0.7767, 0.6831, 0.7882], ["O", 0.425, 0.2296, 0.8181], ["O", 0.06, 0.603, 0.4403], ["O", 0.0292, 0.567, 0.686], ["O", 0.0518, 0.9031, 0.5473], ["Si", 0.966, 0.0769, 0.7705], ["O", 0.0011, 0.0493, 0.8165], ["O", 0.4616, 0.1376, 0.8931], ["Si", 0.0919, 0.6872, 0.6681], ["O", 0.2272, 0.7404, 0.5751], ["O", 0.8532, 0.9302, 0.5917], ["Si", 0.757, 0.1431, 0.5139], ["O", 0.2719, 0.1783, 0.6113], ["O", 0.2157, 0.1438, 0.5373], ["Si", 0.5012, 0.4768, 0.5975], ["O", 0.4189, 0.3626, 0.6096], ["O", 0.3579, 0.0367, 0.954], ["O", 0.9438, 0.6639, 0.8447], ["O", 0.213, 0.8943, 0.7836], ["Si", 0.4141, 0.2188, 0.6161], ["O", 0.0281, 0.3865, 0.7918], ["O", 0.8436, 0.2321, 0.9115], ["O", 0.7197, 0.5682, 0.5087], ["O", 0.4098, 0.5928, 0.6041], ["O", 0.1858, 0.5133, 0.5945], ["Si", 0.3838, 0.2995, 0.7762], ["O", 0.0476, 0.0879, 0.5908]]}, "structure_after_r2scan": {"lattice_angstrom": [[11.106, 0.0, 0.0], [0.0, 11.106, 0.0], [0.0, 0.0, 33.792]], "sites_fractional": [["Si", 0.9808, 0.9272, 0.4093], ["Ge", 0.272, 0.2719, 0.4125], ["Si", 0.9922, 0.4964, 0.4106], ["Ge", 0.2891, 0.7665, 0.4057], ["Si", 0.4887, 0.9706, 0.3982], ["Ge", 0.8052, 0.2709, 0.4206], ["Si", 0.4914, 0.4719, 0.422], ["Ge", 0.7564, 0.7601, 0.3971], ["Si", 0.1264, 0.379, 0.3724], ["Ge", 0.3854, 0.1361, 0.37], ["Si", 0.127, 0.8618, 0.3656], ["Ge", 0.4021, 0.6104, 0.3733], ["Si", 0.6361, 0.3703, 0.3801], ["Ge", 0.907, 0.1221, 0.3778], ["Si", 0.6293, 0.8783, 0.3591], ["Ge", 0.884, 0.6173, 0.3654], ["Si", 0.0093, 0.2513, 0.3303], ["Ge", 0.2497, 0.0058, 0.3292], ["Si", 0.0032, 0.7452, 0.3257], ["Ge", 0.2537, 0.503, 0.3308], ["Si", 0.5128, 0.258, 0.3307], ["Ge", 0.7631, 0.0152, 0.329], ["Si", 0.5014, 0.7455, 0.3267], ["Ge", 0.742, 0.4943, 0.33], ["Si", 0.1223, 0.125, 0.2876], ["Ge", 0.3778, 0.375, 0.2876], ["Si", 0.1223, 0.625, 0.2876], ["Ge", 0.3778, 0.875, 0.2876], ["Si", 0.6223, 0.125, 0.2876], ["Ge", 0.8778, 0.375, 0.2876], ["Si", 0.6223, 0.625, 0.2876], ["Ge", 0.8778, 0.875, 0.2876], ["Si", 0.0027, 0.0, 0.2465], ["Ge", 0.2472, 0.25, 0.2465], ["Si", 0.0027, 0.5, 0.2465], ["Ge", 0.2472, 0.75, 0.2465], ["Si", 0.5027, 0.0, 0.2465], ["Ge", 0.7472, 0.25, 0.2465], ["Si", 0.5027, 0.5, 0.2465], ["Ge", 0.7472, 0.75, 0.2465], ["Si", 0.1223, 0.375, 0.2054], ["Ge", 0.3778, 0.125, 0.2054], ["Si", 0.1223, 0.875, 0.2054], ["Ge", 0.3778, 0.625, 0.2054], ["Si", 0.6223, 0.375, 0.2054], ["Ge", 0.8778, 0.125, 0.2054], ["Si", 0.6223, 0.875, 0.2054], ["Ge", 0.8778, 0.625, 0.2054], ["Si", 0.0027, 0.25, 0.1643], ["Ge", 0.2472, 0.0, 0.1643], ["Si", 0.0027, 0.75, 0.1643], ["Ge", 0.2472, 0.5, 0.1643], ["Si", 0.5027, 0.25, 0.1643], ["Ge", 0.7472, 0.0, 0.1643], ["Si", 0.5027, 0.75, 0.1643], ["Ge", 0.7472, 0.5, 0.1643], ["Si", 0.1223, 0.125, 0.1232], ["Ge", 0.3778, 0.375, 0.1232], ["Si", 0.1223, 0.625, 0.1232], ["Ge", 0.3778, 0.875, 0.1232], ["Si", 0.6223, 0.125, 0.1232], ["Ge", 0.8778, 0.375, 0.1232], ["Si", 0.6223, 0.625, 0.1232], ["Ge", 0.8778, 0.875, 0.1232], ["Si", 0.9965, 0.008, 0.078], ["Ge", 0.2379, 0.2527, 0.0825], ["Si", 0.9978, 0.507, 0.0823], ["Ge", 0.2403, 0.7551, 0.081], ["Si", 0.5003, 0.003, 0.0856], ["Ge", 0.7431, 0.2482, 0.0809], ["Si", 0.4997, 0.5058, 0.0817], ["Ge", 0.7479, 0.7517, 0.0804], ["Si", 0.0977, 0.3655, 0.0425], ["Ge", 0.3583, 0.1063, 0.047], ["Si", 0.1319, 0.8931, 0.0365], ["Ge", 0.3637, 0.622, 0.0403], ["Si", 0.6209, 0.3817, 0.0414], ["Ge", 0.8534, 0.1212, 0.0339], ["Si", 0.5971, 0.867, 0.0447], ["Ge", 0.8931, 0.6431, 0.0378], ["Si", 0.9584, 0.2745, 0.9974], ["Ge", 0.3239, 0.9517, 0.9965], ["Si", 0.0295, 0.7602, 0.9941], ["Ge", 0.2488, 0.4632, 0.006], ["Si", 0.4868, 0.3473, 0.9882], ["Ge", 0.6862, 0.993, 0.9962], ["Si", 0.4621, 0.7698, 0.0015], ["Ge", 0.7706, 0.4955, 0.0051], ["O", 0.621, 0.4682, 0.619], ["O", 0.5029, 0.2357, 0.9592], ["O", 0.5198, 0.7119, 0.9614], ["O", 0.2939, 0.8045, 0.8479], ["O", 0.7204, 0.8235, 0.6472], ["Si", 0.1698, 0.6044, 0.9371], ["Si", 0.4857, 0.2364, 0.858], ["O", 0.4323, 0.2369, 0.7314], ["O", 0.0911, 0.775, 0.7001], ["Si", 0.6398, 0.696, 0.7627], ["O", 0.9013, 0.4011, 0.4326], ["O", 0.9958, 0.4391, 0.8609], ["O", 0.6221, 0.8462, 0.5764], ["Si", 0.8501, 0.8858, 0.941], ["O", 0.0148, 0.2151, 0.9574], ["O", 0.4965, 0.1454, 0.5794], ["Si", 0.0336, 0.5775, 0.8641], ["O", 0.0548, 0.36, 0.6395], ["Si", 0.0899, 0.2953, 0.7533], ["O", 0.6401, 0.1539, 0.7131], ["O", 0.9984, 0.6769, 0.5531], ["O", 0.5721, 0.5675, 0.8994], ["O", 0.6485, 0.3034, 0.7731], ["O", 0.7027, 0.8073, 0.5058], ["O", 0.1418, 0.6792, 0.9782], ["O", 0.712, 0.5674, 0.9622], ["O", 0.3998, 0.59, 0.8484], ["Si", 0.7382, 0.7345, 0.685], ["Si", 0.1572, 0.1737, 0.5753], ["Si", 0.5808, 0.435, 0.7823], ["Si", 0.9807, 0.8092, 0.7299], ["O", 0.3758, 0.3865, 0.4254], ["Si", 0.0677, 0.4169, 0.596], ["O", 0.6047, 0.4775, 0.828], ["O", 0.0332, 0.3422, 0.7126], ["Si", 0.9894, 0.3307, 0.8301], ["Si", 0.0838, 0.0888, 0.8461], ["O", 0.7558, 0.8607, 0.9763], ["O", 0.1382, 0.7248, 0.499], ["O", 0.2357, 0.2278, 0.4616], ["O", 0.0291, 0.0791, 0.8911], ["O", 0.7899, 0.06, 0.8591], ["O", 0.6146, 0.048, 0.7832], ["O", 0.8684, 0.7567, 0.704], ["O", 0.3412, 0.7857, 0.4559], ["Si", 0.6814, 0.1593, 0.7596], ["O", 0.2739, 0.6654, 0.9105], ["O", 0.6386, 0.0517, 0.5162], ["O", 0.0467, 0.5999, 0.9117], ["O", 0.899, 0.6993, 0.4798], ["O", 0.0452, 0.8535, 0.4459], ["O", 0.7928, 0.6886, 0.589], ["O", 0.6739, 0.2499, 0.5339], ["O", 0.375, 0.8877, 0.3856], ["O", 0.6438, 0.7615, 0.7199], ["O", 0.0588, 0.1546, 0.7532], ["O", 0.9408, 0.4918, 0.5914], ["O", 0.4678, 0.1898, 0.6561], ["O", 0.0938, 0.2339, 0.8405], ["Si", 0.5791, 0.8103, 0.5321], ["O", 0.3528, 0.3379, 0.0068], ["O", 0.2328, 0.3036, 0.7639], ["O", 0.5938, 0.0283, 0.9532], ["Si", 0.9284, 0.6375, 0.592], ["Si", 0.6923, 0.4561, 0.662], ["O", 0.0955, 0.3046, 0.5674], ["O", 0.5208, 0.6767, 0.5264], ["Si", 0.757, 0.9203, 0.8569], ["O", 0.8548, 0.2748, 0.8323], ["Si", 0.2731, 0.9168, 0.8164], ["Si", 0.5331, 0.24, 0.6962], ["O", 0.4652, 0.8903, 0.5173], ["O", 0.4937, 0.4768, 0.9662], ["Si", 0.1084, 0.7654, 0.5441], ["Si", 0.0353, 0.7189, 0.4657], ["Si", 0.5492, 0.9312, 0.805], ["O", 0.8311, 0.401, 0.6672], ["O", 0.9693, 0.8106, 0.9537], ["O", 0.2106, 0.0225, 0.8446], ["O", 0.2181, 0.6572, 0.6473], ["O", 0.7883, 0.193, 0.467], ["Si", 0.5759, 0.5824, 0.9464], ["Si", 0.953, 0.9968, 0.5625], ["Si", 0.2605, 0.6233, 0.6026], ["Si", 0.3001, 0.1447, 0.495], ["O", 0.5202, 0.5089, 0.4676], ["O", 0.1641, 0.6031, 0.8448], ["Si", 0.8816, 0.7316, 0.8057], ["O", 0.6144, 0.9139, 0.8484], ["O", 0.8239, 0.1316, 0.7637], ["Si", 0.7557, 0.6905, 0.4829], ["Si", 0.2846, 0.669, 0.8615], ["O", 0.994, 0.7059, 0.6287], ["Si", 0.9774, 0.4148, 0.6761], ["O", 0.984, 0.7409, 0.7722], ["O", 0.8326, 0.8599, 0.8216], ["O", 0.9544, 0.9495, 0.7384], ["O", 0.511, 0.9561, 0.4453], ["O", 0.6007, 0.5554, 0.7557], ["Si", 0.4034, 0.9055, 0.4745], ["O", 0.5308, 0.4587, 0.5468], ["Si", 0.5704, 0.5477, 0.5115], ["O", 0.879, 0.028, 0.9459], ["Si", 0.4762, 0.1057, 0.9382], ["O", 0.8685, 0.3825, 0.9848], ["Si", 0.5056, 0.501, 0.8625], ["O", 0.3031, 0.0097, 0.4767], ["O", 0.4515, 0.3698, 0.8751], ["O", 0.8763, 0.0817, 0.5309], ["O", 0.216, 0.4766, 0.9546], ["Si", 0.9418, 0.1401, 0.9232], ["O", 0.7145, 0.5949, 0.6737], ["O", 0.6332, 0.2349, 0.8564], ["O", 0.4378, 0.1882, 0.5061], ["O", 0.6947, 0.6878, 0.4391], ["O", 0.5981, 0.3713, 0.6872], ["O", 0.8414, 0.8883, 0.4144], ["O", 0.4361, 0.418, 0.7782], ["O", 0.5611, 0.7951, 0.7866], ["O", 0.411, 0.9649, 0.8091], ["Si", 0.5524, 0.1606, 0.5354], ["Si", 0.7723, 0.2024, 0.8634], ["Si", 0.748, 0.8249, 0.6003], ["O", 0.7978, 0.8548, 0.898], ["O", 0.7662, 0.6708, 0.7852], ["O", 0.4168, 0.2196, 0.815], ["O", 0.0628, 0.6005, 0.4373], ["O", 0.0222, 0.5521, 0.6832], ["O", 0.0491, 0.9002, 0.5436], ["Si", 0.9548, 0.0641, 0.7676], ["O", 0.9891, 0.0379, 0.8136], ["O", 0.4564, 0.1338, 0.8915], ["Si", 0.0831, 0.6738, 0.6659], ["O", 0.2234, 0.7359, 0.5727], ["O", 0.8519, 0.9243, 0.5886], ["Si", 0.7565, 0.1438, 0.5112], ["O", 0.269, 0.1726, 0.6072], ["O", 0.2162, 0.1367, 0.5334], ["Si", 0.4954, 0.4715, 0.5938], ["O", 0.4143, 0.3554, 0.6041], ["O", 0.3525, 0.0381, 0.9526], ["O", 0.9313, 0.6589, 0.8438], ["O", 0.1978, 0.8891, 0.7786], ["Si", 0.4107, 0.2125, 0.6124], ["O", 0.0164, 0.375, 0.7857], ["O", 0.8348, 0.2277, 0.9067], ["O", 0.715, 0.5667, 0.505], ["O", 0.4032, 0.5865, 0.6009], ["O", 0.179, 0.5087, 0.5895], ["Si", 0.3749, 0.2875, 0.7728], ["O", 0.0453, 0.0846, 0.5869]]}, "definitions": "The barrier for holes is the channel's valence edge less the insulator's, and that for electrons is the insulator's conduction edge less the channel's. By our own rule, the glass's valence edge passes over one filled level for every 20 anions, which in oxides usually puts it 0.2 to 0.7 eV under the highest, and with nitrogen can put it further. Its conduction edge passes over up to as many empty levels that are spread over fewer than ten atoms.", "run_times": ["r²SCAN and HSE06 on the channel's crystal in our DFT code (8 atoms): 40 s on 16 vCPUs (AMD EPYC).", "melt, quench and vibrations of the glass with PET-MAD, 6 runs (117 atoms): 2,438 to 2,602 s each on 4 vCPUs (AMD EPYC).", "r²SCAN relaxation of the glass in our DFT code, 6 runs (117 atoms): 114 to 294 s each on 16 vCPUs (AMD EPYC, Intel Xeon).", "levels of the glass in our DFT code, once with HSE06 and twice with dielectric-dependent PBE0, 6 runs (117 atoms): 205 to 374 s each on 16 vCPUs (AMD EPYC, Intel Xeon).", "melt and quench of the insulator on the channel with PET-MAD, 10 runs (239 atoms): 703 to 1,711 s each on 16 vCPUs (AMD EPYC, Intel Xeon).", "r²SCAN relaxation of the stack in our DFT code, 10 runs (239 atoms): 153 to 458 s each on 16 vCPUs (AMD EPYC, Intel Xeon)."]}